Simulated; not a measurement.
{"formula": "Pd5GaAs", "space_group": "P4/mmm", "property": "band gap", "method": {"name": "HSE06, without phonons or spin–orbit coupling", "program": "dft", "known_error": "In our tests HSE06 closed several narrow gaps, of up to 0.3 eV, and an optical one of 0.75 eV. A zero can also be false where the real crystal has a lower symmetry."}, "structure": {"cell": {"a": 3.957, "c": 6.888}, "sites": [["Pd", "1a", 0, 0, 0], ["Pd", "4i", 0, 0.5, 0.2787], ["Ga", "1c", 0.5, 0.5, 0], ["As", "1b", 0, 0, 0.5]], "relaxed_in": "r²SCAN", "starting_structure": "a calculated one from the Materials Project"}, "values": {"band_gap_eV": 0.0}, "ground_state": {"method": "r²SCAN", "program": "dft", "energy_above_hull_meV_per_atom": 0, "band_gap_eV": 0.0, "magnetic_order": "none"}, "run_times": {"this_property": ["HSE06 single point with band energies (7 atoms, 128 k-points, bands at 4 k-points): 1.8 min on 16 vCPUs (Intel Xeon)."]}}